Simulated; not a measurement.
{"formula": "Ca2MgRuO6", "space_group": "P2_1/c", "property": "relaxed structure and formation energy", "method": {"name": "r²SCAN", "program": "dft", "known_error": "On oxides and halides in our tests, it missed measured formation enthalpies by 0.07 eV per atom and volumes by 1% on average. Its competing phases and elements may have used any of our builds. Put on one zero, their energies agreed within 0.13 meV per atom in nine of ten, but about one magnetic run in fifty ended in another state."}, "notes": ["A learned potential took the relaxation's first steps, and DFT finished it. No distortion of lower symmetry was looked for, except any that an order of spins or orbitals brings, so the crystal may be unstable against one.", "The hull is built from a list of measured and predicted phases of these elements, in the same method. Most of those were relaxed by a learned potential and then loosely by DFT, which in a few left the potential's cell as it was.", "In our tests the cohesive energies of 22 transition metals missed by 0.4 eV per atom on average, and a compound carries its elements' errors in proportion.", "The states at the Fermi level are averaged over about 0.1 eV.", "A label such as O1 counts that element's sites, in the structure's order.", "The formation energy is relative to fcc Ca, hcp Mg, hcp Ru and O₂ molecules.", "Our list of phases has no other structure of this formula, so none was compared.", "Without a U, r²SCAN can turn an insulating oxide or halide with moments into a metal.", "The calculation leaves out spin–orbit coupling, which is strong on Ru, and can change or remove the moments, and with them the order and any gap.", "r²SCAN can give a metal moments that are too large, or that the real one lacks, and can choose the wrong order."], "structure": {"cell": {"a": 5.368, "b": 5.527, "c": 9.341, "beta": 125.1}, "sites": [["Ca", "4e", 0.2609, 0.0545, 0.7483], ["Mg", "2a", 0, 0, 0], ["Ru", "2d", 0.5, 0, 0.5], ["O", "4e", 0.1716, 0.0244, 0.2586], ["O", "4e", 0.2563, 0.6962, 0.0446], ["O", "4e", 0.3559, 0.2148, 0.0472]], "relaxed_in": "r²SCAN", "before_relaxation": {"source": "a calculated one from the Alexandria database", "space_group": "P2_1/c", "cell": {"a": 5.425, "b": 5.606, "c": 9.446, "beta": 125.01}, "sites": [["Ca", "4e", 0.2614, 0.056, 0.7483], ["Mg", "2a", 0, 0, 0], ["Ru", "2d", 0.5, 0, 0.5], ["O", "4e", 0.1677, 0.0271, 0.2582], ["O", "4e", 0.2556, 0.6951, 0.0455], ["O", "4e", 0.3589, 0.2131, 0.0497]]}}, "values": {"formation_energy_eV_per_atom": -2.374, "energy_above_hull_meV_per_atom": 0, "cohesive_energy_eV_per_atom": 5.3, "band_gap_eV": 0.0, "states_at_fermi_level_per_eV_per_atom": 0.41, "unenhanced_sommerfeld_coefficient_mJ_per_K2_per_mol_of_atoms": 0.97, "density_g_per_cm3": 4.42, "volume_Å3_per_atom": 11.34, "magnetic_order": "ferromagnetic", "kind_of_order_is_decided_in_this_method": true, "net_moment_μB_per_formula_unit": 2.0, "dimensions_of_bonding": 3, "is_polar": false, "nearest_neighbours_Å": {"Ru–O": 1.91, "Mg–O": 2.04, "Ca–O": 2.33}, "neighbours": {"Ca": "8 O at 2.33 to 2.68 Å [1 more O at 3.11 Å]", "Mg": "6 O (2 at 2.04, 2 at 2.06 and 2 at 2.07 Å) [MgO₆ octahedron]", "Ru": "6 O (2 at 1.91 and 4 at 1.92 Å) [RuO₆ octahedron]", "O1": "1 Ru at 1.91 Å, 1 Mg at 2.04 Å and 2 Ca at 2.33 and 2.39 Å", "O2": "1 Ru at 1.92 Å, 1 Mg at 2.06 Å and 3 Ca (1 at 2.34, 1 at 2.57 and 1 at 2.66 Å)", "O3": "1 Ru at 1.92 Å, 1 Mg at 2.07 Å and 3 Ca (1 at 2.36, 1 at 2.55 and 1 at 2.68 Å)"}, "shortest_distances_of_other_pairs_Å": {"Ca–Mg": 3.11, "Ca–Ru": 3.13, "Ca–Ca": 3.76, "Mg–Ru": 3.82}, "lowest_mixture_of_other_formulas": [{"formula": "Ca4Ru2O9", "space_group": "P2_1/c", "share_of_atoms": 0.75, "formation_energy_eV_per_atom": -2.36, "structure_is_by_analogy": true}, {"formula": "MgO", "space_group": "Fm-3m", "share_of_atoms": 0.2, "formation_energy_eV_per_atom": -2.973, "structure_is_from": "the Materials Project"}, {"formula": "O2", "space_group": "C2/m", "share_of_atoms": 0.05, "formation_energy_eV_per_atom": -0.028, "structure_is_from": "the Materials Project"}], "energy_above_that_mixture_meV_per_atom": -8}, "notes_on_the_results": {"notes": ["Through its 8 O, Ca shares faces with 1 Mg and 1 Ru, edges with 4 Ca, 2 Mg and 2 Ru, and corners with 6 Ca, 1 Mg and 1 Ru. Through its 6 O, Mg shares faces with 2 Ca, edges with 4 Ca, and corners with 2 Ca and 6 Ru. Through its 6 O, Ru shares faces with 2 Ca, edges with 4 Ca, and corners with 2 Ca and 6 Mg.", "The relaxed crystal is itself among the listed phases, one from Alexandria."]}, "run_times": {"relaxation_and_ground_state": ["The learned potential PET-MAD, first guess at the structure, which DFT may not use (20 atoms): 17 s on 4 vCPUs (AMD EPYC).", "r²SCAN single point, 2 runs (20 atoms): 19 s (108 k-points, light settings) and 22 s (36 k-points, spin-polarised) on 4 vCPUs (AMD EPYC).", "r²SCAN single point, 18 runs (spin-polarised): from 12 s (20 atoms, 108 k-points, light settings) to 3.2 min (80 atoms, 120 k-points) on 16 vCPUs (AMD EPYC), summing to 13 min.", "r²SCAN relaxation, 3 runs (spin-polarised): from 41 s (20 atoms, 200 k-points, 5 steps) to 74 s (40 atoms, 100 k-points, 5 steps) on 16 vCPUs (AMD EPYC), summing to 2.6 min.", "r²SCAN single point with band energies, 3 runs (20 atoms, 480 k-points, spin-polarised): from 37 s (bands at 11 k-points) to 60 s (bands at 260 k-points) on 16 vCPUs (AMD EPYC), summing to 2.3 min.", "Together these used 4.7 vCPU-hours."]}}